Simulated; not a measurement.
{"formula": "PuNBr", "space_group": "P4/nmm", "property": "orbital make-up of the electronic states", "method": {"name": "r²SCAN+rVV10, with Löwdin's projections of the states", "program": "our DFT code", "known_error": "In our tests on 61 crystals, our DFT code and VASP agreed within 0.05 eV on a centre and 1 point on a share nine times in ten, but another choice of orbitals often changes a share by 10 to 60% of itself, and typically moves a centre by 0.1 eV, or by 0.3 for an early metal's d and 0.7 for a metal's p."}, "notes": ["Our DFT code projects the states on free atoms' orbitals, made orthogonal by Löwdin's method, and our own script averages over energy, so counts and shares are approximate.", "A shell's centre is the mean energy of the middle 80% of its filled states, over all its element's atoms, and its marks are the means around their 10% and 90% points. Its count includes its share of the bonds, so a formally empty shell has one too.", "What a shell has below the lowest energy that is counted, as in the 2s bands of N, O and F, is left out, so its count can be short.", "Energies are from the valence-band top, and states are counted down to −12 eV. A shell may have gaps between its marks, so its centre is a mean and needn't be a level. Weight in a distant band can pull a mark far out, and the centre too.", "In reality the 5f states of Pu are much changed by spin–orbit coupling and by correlation, which are left out, so their figures are only a rough guide.", "The shares of the highest filled and the lowest empty state are means over any states that are degenerate with them. Those within 0.3 eV can differ, since a flatter band nearby can outweigh that state.", "The rest of the states lies in shells that aren't named, such as most elements' outer s, or in no orbital, as between the atoms. Most metals' empty p shells aren't projected on, so their neighbours' counts and shares take in part of that weight.", "The d shell of Pu is wide enough to take in part of the neighbours' states, so its weight in the filled states can be too high.", "These states are calculated without spin–orbit coupling, which would split Br 4p.", "The remaining notes are on the crystal's structure and ground state.", "A partly filled 5f shell has several states in r²SCAN, and a calculation can end in one that is up to 0.1 eV per atom above the lowest, with another gap and another ranking of the magnetic orders.", "r²SCAN puts the filled 5f levels of plutonium too high and the empty ones too low, so the real gap may be much wider than r²SCAN's, as it was by 1.5 to 2 eV in our tests of three dioxides.", "The ground state's two gaps alone don't show whether spin–orbit coupling has inverted the bands.", "r²SCAN+rVV10 can choose the wrong magnetic order, or give one to a crystal that really has none."], "caution": "The crystal's structure or ground state is in some doubt; see the notes after the results.", "values": {"filled_shells": {"Pu 6d": {"electrons_per_atom": 1.6, "centre_eV": -3.81, "lower_mark_eV": -5.1, "upper_mark_eV": -1.9}, "Pu 5f": {"electrons_per_atom": 5.0, "centre_eV": -1.59, "lower_mark_eV": -3.2, "upper_mark_eV": -0.5}, "N 2p": {"electrons_per_atom": 3.7, "centre_eV": -3.08, "lower_mark_eV": -4.6, "upper_mark_eV": -1.5}, "Br 4p": {"electrons_per_atom": 5.2, "centre_eV": -3.62, "lower_mark_eV": -5.0, "upper_mark_eV": -2.3}}, "shares_within_0.3_eV_of_the_valence_band_top_percent": {"Pu 5f": 81, "N 2p": 12, "Br 4p": 3, "Pu 6d": 2, "the rest": 2}, "shares_within_0.3_eV_of_the_conduction_band_bottom_percent": {"Pu 5f": 91, "Pu 6d": 4, "Br 4p": 2, "N 2p": 2, "the rest": 1}, "shares_of_the_highest_filled_state_percent": {"Pu 5f": 93, "Br 4p": 4, "Pu 6d": 2, "N 2p": 1, "the rest": 1}, "shares_of_the_lowest_empty_state_percent": {"Pu 5f": 88, "Pu 6d": 11, "the rest": 1}, "other_spins_edge_below_the_valence_band_top_eV": 1.33, "other_spins_edge_above_the_conduction_band_bottom_eV": 1.21, "top_and_bottom_have_opposite_spins": false}, "structure": {"origin_choice": 2, "cell": {"a": 3.886, "c": 7.967}, "sites": [["Pu", "2c", 0.25, 0.25, 0.1424], ["N", "2a", 0.75, 0.25, 0], ["Br", "2c", 0.25, 0.25, 0.6537]], "relaxed_in": "r²SCAN+rVV10", "starting_structure": "a calculated one from the Alexandria database"}, "ground_state": {"method": "r²SCAN+rVV10", "program": "our DFT code", "energy_above_hull_meV_per_atom": 0, "magnetic_order": "ferromagnetic"}, "notes_on_the_results": {"notes": ["The remaining notes are on the crystal's structure and ground state.", "The ground state's moments on plutonium are the spins alone, without the orbital moments that spin–orbit coupling brings. The real moments on plutonium, and their order, may be quite different, or they may vanish.", "A distortion to a lower symmetry strains the crystal by up to 0.5% and shifts atoms by up to 0.02 Å, which is averaged out in the structure that is given."]}, "run_times": {"this_property": ["Our DFT code, r²SCAN+rVV10 single point with density of states (24 atoms, 72 k-points, 350-point k-mesh for the density of states, spin-polarised): 6.2 min on 16 vCPUs (AMD EPYC)."]}}